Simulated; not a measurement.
{"formula": "CrP4", "space_group": "C2/m", "property": "electric field gradients and quadrupole couplings", "method": {"name": "r²SCAN", "program": "dft", "known_error": "In our tests on 74 crystals, none a known magnet or with a U, 83 quadrupole couplings lay typically 10% from the measured ones, but small ones can be far off, and in four salts with nearly degenerate d orbitals Fe's Mössbauer splittings were mostly 1.6 to 3 times too large."}, "notes": ["The gradients are for atoms at rest. Vzz is the tensor's principal value of largest size. A coupling is the size of eQVzz/h, for the isotope's tabulated quadrupole moment Q (Stone, IAEA, INDC(NDS)-0833, 2021). A site's number counts its element's sites in the structure's order.", "The gradients are those of the magnetic state, whose order, uneven filling of the orbitals or slight distortion can give a site a gradient or an asymmetry that the structure's symmetry forbids. Where it makes a site's atoms differ, the largest is given. An NQR line leaves out the hyperfine field of that order, which would split it.", "The remaining notes are on the crystal's structure and ground state.", "r²SCAN puts the magnetic metals Cr, Fe and Co too low in energy beside many of their compounds, so one that has been made can seem unstable, most of all where that element is among its competing phases.", "r²SCAN can give a metal moments that are too large, or that the real one lacks, and can choose the wrong order."], "caution": "Some of these results are doubtful; see the notes after them.", "structure": {"cell": {"a": 9.699, "b": 3.61, "c": 4.85, "beta": 107.51}, "sites": [["Cr", "2a", 0, 0, 0], ["P", "4i", 0.2287, 0, 0.3439], ["P", "4i", 0.4379, 0, 0.2635]], "relaxed_in": "r²SCAN", "starting_structure": "a calculated one from the Alexandria database"}, "values": {"sites": {"Cr": {"Vzz_1e21_V_per_m2": 1.58, "asymmetry": 0.66, "Vzz_axis": "at 79° to its shortest bond (to P)", "isotope": "53Cr", "quadrupole_coupling_size_MHz": 5.72, "highest_NQR_line_MHz": 3.06}, "P1": {"Vzz_1e21_V_per_m2": -7.15, "asymmetry": 0.45}, "P2": {"Vzz_1e21_V_per_m2": -9.46, "asymmetry": 0.68}}}, "ground_state": {"method": "r²SCAN", "program": "dft", "energy_above_hull_meV_per_atom": 10, "magnetic_order": "antiferromagnetic", "kind_of_order_is_decided_in_this_method": false}, "notes_on_the_results": {"notes": ["By Löwdin's projections, Cr's d orbitals hold 5.15 electrons, and dxy + dx²−y² − (dxz + dyz)/2 − dz² is +0.15, with z along the axis of Vzz. These counts move charge from anions to cations, so they compare only between sites with like neighbours, and to about 0.03 electron. A positive imbalance makes Vzz more positive, but uneven p orbitals, which aren't counted, often outweigh it.", "At P1 and P2, a coarser mesh of k-points may change the gradient by up to a quarter, or by 0.04 × 10²¹ V/m² where it is small.", "The remaining notes are on the crystal's structure and ground state.", "The crystal's relaxation began in space group P-1 with 10 atoms in the primitive cell, and ended within 0.03 Å of the higher symmetry of space group C2/m.", "The crystal lies 10 meV per atom above another structure of this formula, one built by analogy with a form of MnP₄, in space group C2/c.", "The magnetic order is undecided, since the lowest states are too close to rank with confidence.", "Against the structure on which the magnetic orders were first compared, the lowest one's relaxation strains the crystal by up to 3.1% and shifts atoms by up to 0.06 Å."]}, "run_times": {"this_property": ["r²SCAN single point with electric field gradients, 2 runs (20 atoms, spin-polarised): 66 s (280 k-points) and 2.0 min (616 k-points) on 16 vCPUs (AMD EPYC).", "r²SCAN single point (20 atoms, 360 k-points, spin-polarised): 1.8 min on 16 vCPUs (AMD EPYC).", "Together these used 78 vCPU-minutes."]}}